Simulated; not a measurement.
{"film": "amorphous InGaZnO₄ of low density (5.24 g/cm³)", "defect": "one added F", "series": "Added F atoms in amorphous InGaZnO₄ of low density (5.24 g/cm³), from site to site", "method": "Plane-wave PAW DFT in our DFT code, at the one k-point (¼, ¼, ¼) and at the film's own fixed lattice. r²SCAN found the structures, with the middle of a smooth cutoff at 330 eV in the searches and then at 540 eV. HSE06, DD-PBE0 and HISS are single points at those structures, at 510 eV. DD-PBE0 has 1/ε∞ = 0.307 of exact exchange, by the film's calculated ε∞, and HISS is a double range-separated hybrid. An even number of electrons was relaxed without spin, and then tested for a lower magnetic state in r²SCAN, but not in the hybrids. \"HSE06, relaxed\" is no single point, but has each structure converged again in HSE06. At each charge DFT relaxed starting structures about the site. Where a first round of those gave a form of the wanted sort, with an even number of electrons, a learned potential proposed more. The lowest form of that sort was taken, which needn't be the lowest in the cell. Where hops were searched, it then settled, step by step, into any lower minimum that it reaches with its charge kept, either over less than 0.2 eV or, if that minimum is no hop away, by a way no higher than its lowest hop. The film wasn't annealed about it. Only the ion F⁻ was searched, between the film's atoms or in the place of an O that it pushes out. The first starts lay within about 3.5 Å of the chosen O, and were followed wherever they relaxed to. A formation energy has the Fermi level at the same method's conduction edge, counts F from ½F₂ at rest, and has Kumagai and Oba's correction for a charge's images. The edges are from a 2×2×2 mesh through Γ. Electrons that spread over more than a quarter of the atoms are the band's, and give no value. Atoms' charges and spins, lengths and harmonic wavenumbers are r²SCAN's, the last with all but the defect's own atoms held. A free energy adds the ideal gases, those atoms' modes and an O₂'s spin states, less the chosen O's three modes for each O of the film that those atoms include or replace, and no other change in the film's vibrations or edges. To see whether the glass itself had relaxed, each of r²SCAN's forms was undone and relaxed, which can miss a gain. A form one hop away wasn't, and may include one. It's the end of a hop that was recorded, and others may end lower. In, Ga and Zn count as bonded to O, F or N within 2.65, 2.35 and 2.5 Å, and to Cl within 0.35 more. Two anions are bonded within 2.1 Å, or 2.3 with Cl. A metal's count of O leaves out an added O₂. Its bond to O is broken or made if it passes that length by 0.15 Å on both sides. Coordinates are in Å from the middle of the defect's anions, or from the O that has most of a lone hole, as are a form's distances to the chosen site and to other forms. The film's change leaves out any atom that is added or taken out, with its bonds.", "film's_making": "The film is modelled by 8 cubic, periodic and stoichiometric cells of 168 atoms, with no surface and no hydrogen of their own. A learned potential cooled each from a melt, at 10 K/ps from 1,900 to 700 K, in a swollen box that it then released, which left it less dense, with wider voids. r²SCAN relaxed the cells to zero pressure, though a cube keeps a shear stress of about 1 GPa, and aged them: it put a vacancy (neutral, and +2) or a proton at each O, or a hydride beside each metal atom, relaxed, undid that and relaxed again, and kept any form that was over 0.04 eV lower with no O–O or metal–metal bond. A wider search can still find lower ones. A sputtered or ALD film isn't made so, and its structure may differ.", "known_errors": "At 30 sites of ten such defects in three compositions, r²SCAN's search was repeated with up to twice the starts and other random shakes. Of their 55 forms, 51 kept their energy within 0.05 eV. The other four differed by 0.3 to 0.5 eV (20 to 35% of r²SCAN's mean gap), two each way, so a search can miss a lower form. In cells four times as large, relaxed again in r²SCAN at the lower cutoff and with no new search, 55 formation energies moved by 0.13 eV, and 39 levels by 0.12 (root mean squares; both about 9% of that gap). Those of charged added O, of two holes and of two trapped electrons moved by up to 0.5. At the same structures, 16 r²SCAN levels differed in VASP by 0.04 eV, and 47 formation energies by 0.08 (root mean squares; 3 and 6% of that gap).", "lab_check": "No energy or level of this defect in an amorphous film was compared with a measurement, so those and their trends with composition are unchecked. In crystals, the enthalpies of making ZnF₂ and GaF₃ from their metals' oxides and F₂, with O₂ given off, were compared with measured ones, at 298 K and with r²SCAN's harmonic modes. HSE06's were 2.5% off (0.05 eV for each F; a root mean square), within our bar of 0.2 eV, r²SCAN's and DD-PBE0's 3%, and HISS's 6%. HSE06's gap of amorphous InGaZnO₄ is 21% under measured ones, and DD-PBE0's and HISS's are 8 to 9% over.", "cell": {"atoms": "In24 Ga24 Zn24 O96", "side_Å": 13.43, "film's_density_g/cm³": 5.24}, "site": "cell 7, site 142, an O that was chosen at random, apart from its cell's others", "cell's_gap_eV": {"r²SCAN": 1.35, "HSE06": 2.48, "DD-PBE0": 3.72, "HISS": 3.36, "HSE06, relaxed": 2.5}, "calculated_static_permittivity_in_the_correction": 10.0, "charges": [{"charge": "−1", "starting_structures": "45", "it_is": "a fluoride ion", "its_anions": [{"atom": "F", "its_metals_(and_how_many_O_each_has)": "In at 2.20 Å (4 O), In at 2.30 Å (4 O), In at 2.60 Å (5 O)", "Bader_charge_e": -0.81}], "from_the_chosen_site_Å": 3.09, "film's_change": {"furthest_move": "In by 0.82 Å", "move_over_0.5_Å": "1 In, 1 Zn and 1 O", "bonds_broken": "1 In–O and 2 Zn–O", "bonds_made": "1 Zn–O"}, "atoms_within_3.5_Å_xyz": "F 0.00 0.00 0.00; In -1.96 -0.50 0.87; In 1.32 -0.96 1.63; In 1.59 -0.82 -1.89; O -1.14 0.72 2.35; O 1.77 1.06 1.84; O 2.06 -1.87 -0.05; O -1.57 -2.30 -0.06; Ga 0.20 1.97 2.00; O 2.43 1.05 -1.41; O -2.89 1.07 -0.19; O -0.28 3.03 0.53; O -0.13 -1.70 -2.67; O -0.14 -2.16 2.36; Zn -1.98 2.66 -0.45; Zn 3.02 1.56 0.42", "its_own_atoms'_wavenumbers_cm⁻¹": [320, 242, 217], "formation_energy_eV": {"r²SCAN": -3.32, "HSE06": -3.25, "DD-PBE0": -3.81, "HISS": -3.79, "HSE06, relaxed": -3.3}, "of_which_the_images'_correction_in_r²SCAN_eV": 0.14, "to_add_for_a_free_energy_eV": {"against": "1 bar of F₂", "100 °C": 0.32}}], "note_on_the_runs": "A run of rough relaxations has up to four, with the time of all and the steps of the longest.", "run_times": ["rough r²SCAN relaxations of a search, in our DFT code, 13 runs (168 to 169 atoms): 90 to 1,967 s each on 4 vCPUs (AMD EPYC, Intel Xeon).", "relaxations with a learned potential, and not DFT (169 atoms): 7 s on one shared H100.", "r²SCAN relaxation and single point, in our DFT code, 2 runs (168 to 169 atoms): 233 to 445 s each on 8 vCPUs (AMD EPYC, Intel Xeon).", "single points in HSE06, DD-PBE0, HISS, with the search for lower states, in our DFT code (169 atoms): 42 s on one H100.", "HSE06 relaxation and single point, in our DFT code (169 atoms): 26 s on one H100.", "r²SCAN force constants by finite differences, in our DFT code, 2 runs (168 to 169 atoms): 281 to 422 s each on 8 vCPUs (AMD EPYC, Intel Xeon).", "the molecule F₂ in each method, with its modes, in our DFT code (2 atoms): 117 s on 8 vCPUs (AMD EPYC).", "rough r²SCAN relaxations of a search, in our DFT code (168 atoms): 51 s on 8 vCPUs (AMD EPYC).", "r²SCAN relaxation and single point, in our DFT code (168 atoms): 15 s on one H200.", "single points in HSE06, DD-PBE0, HISS, with the search for lower states, in our DFT code (168 atoms): 51 s on one H200.", "HSE06 relaxation and single point, in our DFT code (168 atoms): 26 s on one H200.", "single points in r²SCAN, HSE06, DD-PBE0, HISS, with the search for lower states, in our DFT code (168 atoms): 134 s on one H200.", "single points in HSE06, with the search for lower states, in our DFT code (168 atoms): 38 s on one H200."]}